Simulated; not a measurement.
{"formula": "Y4CNS2", "space_group": "P2/m", "property": "optical response and colour of a metal", "method": {"name": "r²SCAN", "program": "dft", "known_error": "In our tests on 21 metals, its reflectance near 633 nm missed the measured one by 4 percentage points in the median, but by 19 to 28 in copper, TiN and AuAl₂, and in an earlier test by 38 in VN."}, "notes": ["The spectrum is that of independent particles, without local fields or spin–orbit coupling. The free electrons' damping isn't calculated, but taken as 0.1 eV. The transitions between bands are smeared by 0.1 eV, and their lifetimes, which would smooth peaks and dips, are left out.", "A reflectance is a flat surface's at normal incidence, and the colour is that of its mirror reflection in daylight. They and ε are means over polarisations. The film is free-standing and has that mean ε, and the sunlight is AM1.5G. The sphere is far smaller than the wavelength, and a value for a range is a mean over photon energy. The dip is the lowest clear local minimum from 390 to 750 nm, and its place is only rough.", "The lowest plasmon is taken as the first energy at which ε₁ rises through zero with an ε₂ under 2, or under 5 if that zero is sharp. The strongest peak of energy loss can lie far higher."], "structure": {"cell": {"a": 6.349, "b": 3.675, "c": 6.63, "beta": 108.66}, "sites": [["Y", "2m", 0.2621, 0, 0.7896], ["Y", "2n", 0.2373, 0.5, 0.2129], ["C", "1a", 0, 0, 0], ["N", "1e", 0.5, 0.5, 0], ["S", "1f", 0, 0.5, 0.5], ["S", "1g", 0.5, 0, 0.5]], "relaxed_in": "r²SCAN", "starting_structure": "a calculated one from the Alexandria database"}, "values": {"unscreened_plasma_energy_of_free_electrons_eV": 4.02, "least_unscreened_plasma_energy_over_polarisations_eV": 3.75, "polarisation_of_plasmon_and_onset": "none, as they are those of the mean ε", "lowest_plasmon_eV": 1.37, "interband_onset_eV": null, "width_of_clear_window_above_plasmon_eV": 0.41, "reflectance_percent": {"450 nm": 24, "550 nm": 25, "633 nm": 21, "650 nm": 20}, "permittivity_at_633_nm": {"ε1": 6.5, "ε2": 2.5}, "dip_in_reflectance": {"wavelength_nm": 390, "reflectance_percent": 20}, "interband_ε2": {"0.5 eV": 1.2, "0.75 eV": 0.32, "1 eV": 0.15, "1.25 eV": 0.14, "1.5 eV": 0.35, "2 eV": 2.7, "3 eV": 3.8, "5 eV": 5.6}, "colour_CIELAB": {"L*": 56, "a*": -4, "b*": 0, "C*": 4}, "sunlight_absorbed_by_an_opaque_piece_percent": 62, "daylight_through_a_10_nm_film_percent": 62, "width_of_hyperbolic_range_eV": 0.03, "absorption_of_a_small_sphere_in_water_um2_per_um3": {"400 to 700 nm": 11, "700 to 1350 nm": 20}, "mean_interband_ε2_from_800_to_2500_nm": 0.31}, "ground_state": {"method": "r²SCAN", "program": "dft", "energy_above_hull_meV_per_atom": 14, "magnetic_order": "none"}, "notes_on_the_results": {"notes": ["The free electrons' plasma energy is 4.02 eV (4.2 along b, 4.1 along a and 3.7 perpendicular to the ab plane). With the transitions between bands, the lowest plasmon lies at 1.37 eV, where the mean ε₁ rises through zero and ε₂, with the free electrons' part, is 0.84.", "Up to 8 eV, the mean ε₂ of the transitions between bands has local peaks of 5.1 at 2.6 eV and 7.9 at 6.9 eV. It is already over 1 at 0.3 eV, the lowest energy that is looked at, so no onset is given. But it falls under 1 higher up. Counting only energies below 5 eV, it stays there longest from 0.53 eV, and that stretch ends at 1.79 eV. It stays under 1 from the plasmon up to 1.79 eV, which is a clear window of 0.41 eV.", "At 633 nm, depending on the polarisation, the reflectance runs from 20 to 24%, a contrast of 4 points.", "Between 0.5 and 5 eV, a small sphere of it in water absorbs with its most prominent peak at 1.22 eV, where its cross-section for each volume is 84 μm² per μm³ and ε is −3.4 + 1.1i for the polarisation that absorbs most. The sphere's plasmon needs ε₁ near −3.5 and a small ε₂.", "From 7.62 eV to 7.91 eV, ε₁ is negative for one polarisation and positive for another, and that is the widest of several such stretches. But to count as hyperbolic it has to be larger in size than ε₂ in both, and no such range is 0.05 eV wide. Within that stretch it comes nearest at 7.79 eV, where ε is −0.45 + 6.4i along b and 0.57 + 8.2i perpendicular to the ab plane."]}, "run_times": {"this_property": ["r²SCAN single point with independent-particle optics (8 atoms, 384 k-points, 192-point k-mesh for the optics, 98 bands, k·p interpolation between the k-points): 62 s on 4 vCPUs (AMD EPYC)."]}}